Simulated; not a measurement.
{"formula": "Sn3(PO4)F3", "space_group": "R3", "property": "Seebeck coefficient against doping and temperature", "of": {"carriers": "holes"}, "method": {"name": "Boltzmann equation at a constant relaxation time, on r²SCAN's bands with spin–orbit coupling", "program": "The DFT code and BoltzTraP2 26.3.1"}, "notes": ["BoltzTraP2 interpolated the bands from 378 k-points that symmetry leaves distinct, and misses further points near the edges by about 1 meV.", "Each mass is that of one parabolic band with as many holes and the same conductivity or Seebeck coefficient.", "The values without an axis are for grains of all orientations side by side.", "While one sign of carrier conducts, the coefficient depends on how the relaxation time changes with energy, and not on its length. The second set of values has scattering in proportion to the density of states, which in doped crystals missed measurements by more, nearly always falling short, and sometimes had the wrong sign.", "Doping only moves the Fermi level in the static crystal's bands, which is crude at 10²¹ per cm³. Phonon drag and polarons are left out, and whether the crystal can be so doped or so heated isn't calculated.", "The remaining notes are on the crystal's structure and ground state.", "The gap in r²SCAN is typically 20 to 30% too narrow, by our tests."], "caution": "Some of these results are doubtful; see the notes after them.", "values": {"net_doping_per_cm3": [1e+18, 1e+19, 1e+20, 1e+21], "seebeck_coefficient_microvolt_per_K": {"300 K": [758, 559, 363, 175], "600 K": [816, 618, 420, 221], "900 K": [839, 640, 442, 242]}, "seebeck_coefficient_with_scattering_by_density_of_states_microvolt_per_K": {"300 K": [672, 474, 284, 146], "600 K": [813, 615, 418, 235], "900 K": [860, 662, 464, 269]}, "seebeck_coefficient_by_axis_microvolt_per_K": {"a": {"300 K": [759, 561, 365, 176], "600 K": [819, 621, 423, 224], "900 K": [843, 644, 446, 246]}, "c": {"300 K": [752, 554, 357, 169], "600 K": [806, 608, 409, 209], "900 K": [824, 625, 427, 225]}}, "conductivity_over_relaxation_time_1e18_per_ohm_m_s": {"300 K": [0.0075, 0.075, 0.75, 6.9], "600 K": [0.0064, 0.064, 0.64, 6.2], "900 K": [0.0058, 0.058, 0.58, 5.6]}, "conductivity_over_relaxation_time_by_axis_1e18_per_ohm_m_s": {"a": {"300 K": [0.0086, 0.086, 0.85, 8.0], "600 K": [0.0075, 0.075, 0.74, 7.2], "900 K": [0.0069, 0.069, 0.69, 6.7]}, "c": {"300 K": [0.0054, 0.054, 0.53, 4.8], "600 K": [0.0043, 0.043, 0.42, 4.0], "900 K": [0.0036, 0.036, 0.36, 3.5]}}, "fermi_level_below_the_valence_band_top_eV": {"300 K": [-0.16, -0.1, -0.04, 0.03], "600 K": [-0.38, -0.26, -0.14, -0.01], "900 K": [-0.6, -0.43, -0.25, -0.06]}, "conductivity_mass_in_electron_masses": {"300 K": [3.7, 3.7, 3.8, 4.1], "600 K": [4.4, 4.4, 4.4, 4.6], "900 K": [4.9, 4.9, 4.9, 5.0]}, "seebeck_mass_in_electron_masses": {"300 K": [7.7, 7.7, 7.8, 7.7], "600 K": [6.1, 6.1, 6.1, 5.7], "900 K": [4.8, 4.8, 4.8, 4.5]}, "highest_power_factor_over_relaxation_time_1e10_W_per_m_K2_s": {"300 K": 21, "600 K": 30, "900 K": 33}, "doping_at_that_power_factor_per_cm3": {"300 K": 1e+21, "600 K": 1e+21, "900 K": 1e+21}, "seebeck_coefficient_at_that_power_factor_microvolt_per_K": {"300 K": 175, "600 K": 221, "900 K": 242}, "gap_of_these_bands_eV": 4.23}, "structure": {"cell": {"a": 11.953, "c": 4.64}, "sites": [["Sn", "9b", 0.0962, 0.5488, 0], ["P", "3a", 0, 0, 0.8362], ["O", "3a", 0, 0, 0.5008], ["O", "9b", 0.0853, 0.9447, 0.9357], ["F", "9b", 0.1315, 0.3966, 0.055]], "relaxed_in": "r²SCAN", "starting_structure": "a measured one from the Crystallography Open Database"}, "ground_state": {"method": "r²SCAN", "program": "dft", "energy_above_hull_meV_per_atom": 0, "magnetic_order": "none"}, "notes_on_the_results": {"notes": ["The bands have a gap of 4.23 eV, against a gap of 4.28 eV without spin–orbit coupling.", "Within 0.3 eV of their top, the valence bands have maxima at a point near k = (0, 0, 0.11) (2 valleys), at a point near k = (0.04, 0.64, 0.46) (one valley, with one spin, 0.03 eV lower), at the zone-boundary point k = (0, 1, 0.5) (one valley, with one spin, 0.04 eV lower) and at Γ (one valley, with one spin, 0.04 eV lower). Here k is in the reciprocal axes of the conventional cell. Valleys with a barrier of under 15 meV between them count as one. Where the coupling parts the spins, a valley that is named for a point may lie beside it.", "The highest power factor is sought among the dopings of 10¹⁷ to 10²¹ per cm³ that give the coefficient the carriers' own sign, and leave the Fermi level within 0.5 eV of the gap. At 300, 600 and 900 K it is still rising at one of those limits."], "on_the_method": {"known_error": "In our only tests with gaps over 1 eV in r²SCAN, on three oxides and TiCoSb, whose gaps reach 2.2 eV, it fell short of all 14 measured coefficients, typically by a third."}}, "run_times": {"this_property": ["r²SCAN+SOC single point with band energies, 3 runs (11 atoms, 54 k-points): from 16 s (bands at 37 k-points) to 64 s (bands at 262 k-points) on 16 vCPUs (AMD EPYC), summing to 1.8 min.", "BoltzTraP2, band interpolation and Boltzmann transport (11 atoms, 12 bands, 378 irreducible k-points): 6 s on 4 vCPUs (AMD EPYC).", "BoltzTraP2, band interpolation and search for valleys (11 atoms, 12 bands, 378 irreducible k-points): 3 s on 4 vCPUs (AMD EPYC).", "Together these used 29 vCPU-minutes."]}}